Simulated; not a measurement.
{"material": "amorphous Sb₂₇Ge₅Se₆₈", "nominal_atomic_percent": {"Ge": 5.0, "Sb": 27.0, "Se": 68.0}, "how_its_cells_were_made": "A learned potential (a NEP) cooled 6 melts of about 100 atoms (starting temperature 1200 K) at 0.7 K/ps, under 0.3 GPa, and another, PET-MAD, annealed them. VASP, in r²SCAN+rVV10 without spin, then relaxed each glass's atoms and volume at 0 K. The melts were cooled under a load, which was chosen to bring six trial glasses near their measured densities. So fast a quench leaves more disorder than a real glass has, and the composition may really crystallise or unmix.", "cell": "Number 2 of 6. One cell's values scatter about the glass's.", "atoms_in_the_cell": {"Ge": 5, "Sb": 28, "Se": 70}, "structure": {"method": "A learned potential's quench, last relaxed in r²SCAN+rVV10 by our DFT code.", "cubic_cell_side_angstrom": 14.563, "positions_angstrom": {"Ge": [[8.38, 2.65, 10.97], [10.66, 4.82, 0.44], [7.03, 4.3, 14.09], [13.41, 1.37, 5.96], [0.82, 13.51, 13.69]], "Sb": [[6.13, 10.26, 14.28], [8.62, 12.61, 8.07], [11.33, 2.07, 8.95], [13.6, 12.07, 5.44], [2.39, 4.94, 6.16], [8.88, 6.1, 4.92], [6.87, 14.48, 4.58], [5.52, 6.92, 6.81], [6.09, 3.95, 3.81], [1.47, 2.28, 10.94], [1.11, 0.82, 3.44], [7.19, 13.79, 0.6], [3.47, 8.55, 2.42], [9.95, 11.18, 1.04], [0.0, 6.73, 12.21], [12.14, 7.8, 1.02], [8.74, 8.54, 7.81], [12.27, 3.85, 12.0], [2.36, 9.78, 13.16], [10.09, 10.36, 4.76], [4.61, 6.62, 13.62], [1.83, 13.18, 8.36], [2.22, 2.83, 0.37], [5.3, 11.62, 8.21], [12.16, 13.25, 12.46], [2.5, 10.25, 5.62], [8.63, 12.19, 11.87], [5.03, 1.55, 10.9]], "Se": [[11.03, 6.56, 13.42], [8.65, 9.92, 13.17], [5.5, 1.14, 6.43], [10.55, 3.09, 5.04], [0.33, 11.11, 7.58], [1.2, 1.26, 6.07], [10.89, 11.09, 7.11], [13.31, 5.05, 9.63], [4.63, 10.23, 3.98], [1.06, 11.92, 3.87], [6.35, 14.03, 8.68], [11.19, 2.73, 14.13], [0.16, 4.24, 13.1], [11.7, 7.49, 10.12], [7.05, 6.94, 8.9], [7.18, 11.51, 6.2], [9.43, 0.65, 10.19], [10.41, 6.71, 6.89], [12.1, 5.47, 2.21], [14.12, 6.44, 4.7], [7.32, 10.7, 9.8], [12.41, 0.03, 7.65], [12.56, 3.61, 6.19], [0.71, 3.89, 9.02], [7.54, 2.15, 13.18], [9.86, 4.45, 10.74], [4.74, 9.06, 12.19], [0.07, 13.09, 11.49], [7.18, 8.08, 5.0], [4.99, 4.31, 0.73], [14.22, 8.53, 3.63], [3.53, 12.63, 6.33], [9.24, 14.4, 5.84], [0.25, 0.98, 0.23], [6.54, 3.25, 9.64], [0.68, 6.85, 6.73], [12.68, 9.51, 5.27], [8.47, 4.91, 1.33], [6.06, 12.71, 13.05], [4.27, 2.36, 4.75], [4.18, 9.14, 7.74], [5.67, 7.68, 1.27], [1.73, 7.49, 10.4], [3.87, 5.39, 8.21], [7.08, 4.6, 6.21], [3.64, 13.71, 1.07], [12.88, 1.55, 11.04], [14.34, 11.91, 0.64], [3.55, 3.43, 12.01], [13.06, 0.67, 3.72], [3.14, 13.27, 13.34], [9.67, 8.6, 10.3], [11.1, 11.79, 10.71], [9.93, 8.59, 2.08], [4.36, 1.38, 0.89], [3.32, 11.86, 10.02], [7.77, 2.0, 3.26], [10.88, 12.35, 3.35], [0.28, 9.37, 10.58], [9.61, 13.76, 14.21], [9.14, 2.06, 6.65], [3.99, 6.37, 4.66], [7.48, 11.58, 2.05], [12.69, 10.99, 13.78], [1.46, 7.61, 14.31], [1.31, 3.36, 2.76], [3.19, 1.42, 9.04], [6.93, 6.08, 12.54], [13.14, 9.0, 8.99], [3.3, 10.65, 0.85]]}}, "density": {"method": "The volume that VASP's r²SCAN+rVV10 gave after the learned potential's quench.", "known_error": "It was about 4% under the measured density in 32 chalcogenide glasses and films.", "g_per_cm3": 5.0}, "thermal_conductivity": {"method": "Calculated by the harmonic theory of Allen and Feldman, in r²SCAN+rVV10 without spin, by our plane-wave PAW DFT code. That relaxed the cell's atoms again at its volume, to 0.003 eV/Å, and found its force constants by perturbation theory, at 300 eV and Γ. They were interpolated to 4×4×4 wavevectors. The long-ranged forces of the Born charges are left out in this cell, where the filled and empty levels at that k-point, which may be a defect's, lie within 0.5 eV, and the levels there are smeared by 0.05 eV. A mode's diffusivity sums its couplings to the others by the heat flux, and we gave that sum's delta function a Gaussian's standard deviation of 0.35 meV, which is four spacings of the lower half of the modes. The modes have Bose–Einstein statistics, and the structure is frozen at every temperature. Anharmonicity, the long free paths of sound waves, any electrons' heat and a film's interfaces are left out.", "known_error": "It usually reads low, and it failed its check on changes. For about 35 chalcogenide glasses and films at room temperature, it gave a median of about 0.75 of the measured value, and 0.6 to 1.15 for eight in ten. Most bulk selenides read about 0.7, as did Ge₂Sb₂Te₅, the best-measured film, while one laboratory's films and two Te-rich glasses mostly read high. It followed the changes among bulk Ge–Ga–Se glasses, but among like tellurides it did worse than assuming none. Other temperatures are unchecked, and many such glasses soften or crystallise below 600 K.", "at_300_k_w_per_m_k": 0.156, "along_x_y_and_z_at_300_k_w_per_m_k": [0.192, 0.146, 0.13], "by_temperature_w_per_m_k": {"100 K": 0.142, "150 K": 0.15, "200 K": 0.154, "250 K": 0.155, "300 K": 0.156, "400 K": 0.157, "500 K": 0.158, "600 K": 0.158}}, "run_times": ["r²SCAN+rVV10 relaxation, perturbation theory and Allen–Feldman sums in our DFT code (103 atoms): 1,716 s on 16 vCPUs (Intel Xeon)."]}